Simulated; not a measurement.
{"material": "amorphous SiO₂/largely crystalline HfO₂ with an oxide layer of 50% B and 50% Mg", "family": "dipole layers between amorphous silica and largely crystalline hafnia", "design": {"dopant": "Mg", "codopant": "B", "share": 50}, "added_cations_1e14_per_cm2": {"B": 3.63, "Mg": 3.63}, "method": "Learned potentials made this structure. NEP89 quenched the two films, and PET-MAD relaxed them, and then, with every mass set to 25 u, melted the middle of the stack at 5000 K, held it at 3200 K for 4.5 ps, cooled it to 1400 K in 9 ps and then to 100 K, and relaxed it. r²SCAN at 500 eV (PAW, Γ point, dipole correction) then relaxed it for up to 12 steps, towards 0.12 eV/Å. Atoms tagged 0 stayed where the potentials put them, and those tagged 2 moved as one body. The undoped stacks' and crystalline oxides' values were calculated beforehand in the DFT code, with the same PAW files. A threshold shift is the vacuum step of a blank, which is the same stack with a layer of HfO₂, less this stack's.", "check_against_measurements": "This method missed its check: for six elements, differences between mean shifts were 0.32 V off, where 0.25 was allowed and predicting no change gives 0.44. That supports a large change's direction, and not its size. The other quantities are unchecked.", "limits": "There is no silicon channel, gate metal or fixed charge, and the layer was put at the interface by hand. The potentials have no explicit long-range electrostatics. PET-MAD's energies favour large dipoles more than r²SCAN's do, so it probably exaggerates differences between layers. The slab's free faces can set its gap. The melt's height is fixed by an assumed volume for each oxide, which the added thickness mostly repeats.", "note": "This is one small glass. Its step scatters from glass to glass by 0.6 to 1.2 V, depending on the layer, so only the mean of many is a prediction. A state's shares are as the DFT code divides it among the atoms, and another division would give other shares.", "zero_of_the_shifts": "The blank only adds HfO₂ to HfO₂, which should shift nothing, yet its vacuum step lies 0.26 ± 0.05 V from that of the stack with no layer, for an unknown cause. So the zero of these shifts is unsure by about that much, and those from the blank were mostly more negative than the measured ones. This layer's mean shift is negative from the blank and positive from the stack with no layer, so the calculation doesn't show which way it moves a threshold.", "threshold_shift_of_all_cells_V": {"mean": -0.23, "standard_error": 0.079, "cells": 127, "mean_from_the_stack_with_no_layer": 0.039}, "r2SCAN": {"vacuum_step_hafnia_less_silica_eV": -0.21, "slab_gap_eV": 4.106, "highest_filled_state_shares": {"O": 0.94, "Si": 0.02, "Hf": 0.02, "B": 0.0, "Mg": 0.01}, "lowest_empty_state_shares": {"O": 0.67, "Si": 0.28, "Hf": 0.01, "B": 0.0, "Mg": 0.04}, "threshold_shift_V": -1.793, "largest_force_left_eV_per_angstrom": 0.106, "dopants": {"B": {"effective_coordination_number": 3.22, "oxygen_bond_angstrom": 1.398, "share_of_its_oxygens_on_Si": 0.08, "share_of_its_oxygens_on_Hf": 0.75}, "Mg": {"effective_coordination_number": 3.66, "oxygen_bond_angstrom": 1.982, "share_of_its_oxygens_on_Si": 0.67, "share_of_its_oxygens_on_Hf": 0.42}}, "Si_O_Si_bridges": 41, "oxygens_on_one_Si": 13, "O_O_bonds": 0}, "structure_from_the_learned_potentials": {"cell_angstrom": [10.5, 10.5, 29.0], "elements": "O O Si O Si Si Si O O O O Si O O O O O O O Si O Si O Si O Si Si O O Si O Si O O O O O Si O O Si O Si Si O O Si O O O O Si Si O O O Si O Si O O O O O O O O Si O Si Si O Hf O O Hf O Hf O O Hf O Hf O O O O O Hf Hf O O Hf O O O O Hf O O Hf O O O O O O O Hf Hf O O O O Hf O Hf O Hf Hf O O Hf Hf Hf O O Hf O O Hf O Hf O O O O Hf O Hf O O O O O B O B O B O Mg B O Mg O Mg Mg O O O O", "tags": "011100011011011010010101011011011011110001000101111110110001100010011101221111111222212112211211212112111122122121222221122211212222211122112121111111111111111111", "positions_angstrom": [[1.367, 3.552, 9.224], [1.998, 5.831, 13.898], [7.062, 4.637, 9.703], [3.427, 3.911, 13.1], [2.68, 0.043, 7.429], [1.785, 3.06, 7.728], [7.221, 2.867, 6.113], [3.792, 8.118, 13.51], [8.891, 8.917, 11.114], [1.906, 1.447, 7.661], [5.86, 7.46, 12.008], [4.279, 7.595, 12.078], [5.672, 4.278, 8.816], [7.63, 2.214, 12.168], [3.549, 6.183, 11.774], [3.459, 10.0, 8.775], [4.891, 1.932, 12.083], [0.466, 3.497, 6.802], [2.461, 7.602, 8.754], [9.306, 3.665, 15.31], [6.526, 1.433, 5.711], [0.442, 1.431, 16.288], [8.234, 2.994, 7.465], [7.77, 10.014, 10.67], [9.153, 5.465, 6.735], [2.583, 5.174, 12.536], [6.314, 1.325, 12.542], [6.089, 9.77, 6.945], [6.582, 10.461, 11.639], [7.832, 0.948, 14.882], [8.081, 5.749, 9.053], [10.288, 9.757, 10.877], [6.123, 5.377, 13.733], [5.876, 3.805, 6.326], [10.201, 2.826, 11.23], [0.677, 10.095, 12.089], [1.401, 4.736, 11.543], [1.193, 3.311, 10.81], [10.291, 7.312, 8.048], [7.688, 7.738, 7.523], [4.943, 3.433, 7.636], [7.934, 3.263, 9.909], [8.811, 6.591, 7.856], [9.366, 3.856, 6.582], [3.839, 0.305, 6.281], [3.772, 8.58, 10.906], [5.399, 0.698, 6.678], [2.327, 2.287, 11.38], [7.1, 7.448, 15.619], [8.13, 6.934, 13.024], [0.138, 2.961, 15.917], [0.611, 5.871, 14.859], [6.772, 6.17, 12.533], [5.242, 8.067, 8.735], [6.782, 5.213, 11.177], [8.344, 4.562, 16.278], [3.756, 8.474, 9.307], [8.5, 3.417, 5.193], [6.584, 8.789, 8.113], [6.302, 1.12, 14.151], [0.012, 7.355, 14.735], [1.533, 9.385, 7.132], [3.312, 3.668, 7.426], [7.314, 9.8, 9.162], [10.235, 1.09, 17.757], [0.505, 9.265, 9.525], [5.182, 1.82, 7.868], [8.692, 2.351, 10.968], [8.329, 10.119, 14.045], [3.41, 2.348, 12.619], [1.046, 8.33, 8.311], [8.994, 0.713, 10.529], [8.443, 9.457, 22.273], [4.945, 0.393, 23.8], [3.255, 6.496, 17.864], [1.546, 10.404, 18.456], [1.694, 9.235, 20.163], [5.029, 4.987, 18.359], [1.424, 1.404, 19.78], [4.908, 6.671, 19.805], [10.185, 2.512, 19.692], [10.19, 5.325, 21.991], [1.438, 4.206, 22.277], [3.193, 0.069, 21.988], [3.191, 5.317, 21.982], [8.308, 9.116, 20.034], [10.193, 0.074, 21.98], [4.866, 9.349, 19.973], [8.714, 8.198, 14.445], [6.692, 6.793, 23.373], [1.44, 0.391, 23.801], [4.931, 4.886, 16.367], [3.231, 2.491, 19.722], [1.438, 2.834, 23.751], [3.699, 0.624, 18.593], [3.427, 7.475, 15.742], [4.937, 2.835, 23.755], [8.425, 5.024, 18.441], [3.19, 2.791, 21.795], [4.9, 1.342, 20.378], [6.677, 2.307, 19.762], [8.44, 5.645, 23.807], [0.148, 0.425, 15.11], [1.497, 6.667, 19.774], [8.382, 6.568, 19.946], [1.42, 3.927, 20.16], [10.191, 8.048, 21.794], [6.691, 8.046, 21.79], [6.719, 7.68, 19.629], [10.192, 6.795, 23.379], [4.942, 5.644, 23.796], [2.777, 8.737, 17.767], [10.193, 2.798, 21.793], [8.472, 3.852, 20.158], [3.193, 6.79, 23.37], [3.192, 8.043, 21.786], [10.193, 1.542, 23.375], [6.693, 0.074, 21.983], [6.693, 1.54, 23.378], [1.34, 5.128, 18.39], [8.516, 1.341, 19.596], [8.443, 0.392, 23.801], [1.442, 9.457, 22.272], [3.192, 1.54, 23.379], [10.116, 7.715, 19.665], [3.116, 3.897, 18.231], [8.441, 8.087, 23.746], [3.207, 7.811, 19.718], [4.941, 8.085, 23.744], [8.444, 2.833, 23.748], [4.941, 4.202, 22.276], [6.693, 5.321, 21.985], [8.442, 4.209, 22.278], [8.502, 2.436, 14.615], [7.716, 0.748, 16.46], [10.082, 6.321, 18.162], [1.444, 8.085, 23.745], [4.943, 9.456, 22.272], [4.893, 3.849, 20.143], [8.354, 10.321, 18.161], [1.444, 5.644, 23.802], [10.221, 3.851, 18.256], [6.687, 2.795, 21.797], [1.394, 5.45, 16.236], [2.836, 9.652, 15.009], [3.117, 7.619, 17.085], [2.926, 1.457, 13.851], [3.346, 8.466, 14.738], [6.649, 3.633, 18.288], [7.504, 8.229, 16.674], [1.992, 1.234, 16.799], [3.471, 0.857, 15.653], [4.936, 0.26, 19.371], [6.736, 6.16, 18.097], [6.609, 5.462, 15.587], [10.304, 9.267, 18.444], [1.454, 0.046, 13.777], [3.313, 5.394, 15.546], [8.726, 8.797, 16.48], [6.869, 8.675, 17.809], [10.031, 4.775, 14.324], [6.254, 0.523, 18.745]]}, "structure_after_r2SCAN": {"cell_angstrom": [10.5, 10.5, 29.0], "elements": "O O Si O Si Si Si O O O O Si O O O O O O O Si O Si O Si O Si Si O O Si O Si O O O O O Si O O Si O Si Si O O Si O O O O Si Si O O O Si O Si O O O O O O O O Si O Si Si O Hf O O Hf O Hf O O Hf O Hf O O O O O Hf Hf O O Hf O O O O Hf O O Hf O O O O O O O Hf Hf O O O O Hf O Hf O Hf Hf O O Hf Hf Hf O O Hf O O Hf O Hf O O O O Hf O Hf O O O O O B O B O B O Mg B O Mg O Mg Mg O O O O", "tags": "011100011011011010010101011011011011110001000101111110110001100010011101221111111222212112211211212112111122122121222221122211212222211122112121111111111111111111", "positions_angstrom": [[1.367, 3.552, 9.224], [2.039, 5.738, 13.887], [7.078, 4.612, 9.7], [3.457, 3.819, 13.058], [2.68, 0.043, 7.429], [1.785, 3.06, 7.728], [7.221, 2.867, 6.113], [3.841, 8.031, 13.486], [8.898, 8.862, 11.085], [1.906, 1.447, 7.661], [5.893, 7.397, 11.966], [4.312, 7.52, 12.052], [5.672, 4.278, 8.816], [7.603, 2.17, 12.125], [3.577, 6.112, 11.742], [3.459, 10.0, 8.775], [4.881, 1.829, 12.061], [0.466, 3.497, 6.802], [2.461, 7.602, 8.754], [9.353, 3.482, 15.267], [6.526, 1.433, 5.711], [0.44, 1.219, 16.275], [8.234, 2.994, 7.465], [7.778, 9.965, 10.676], [9.153, 5.465, 6.735], [2.626, 5.1, 12.522], [6.313, 1.257, 12.532], [6.089, 9.77, 6.945], [6.588, 10.394, 11.637], [7.846, 0.798, 14.853], [8.081, 5.749, 9.053], [10.282, 9.729, 10.882], [6.106, 5.313, 13.71], [5.876, 3.805, 6.326], [10.202, 2.785, 11.198], [0.683, 10.033, 12.092], [1.42, 4.678, 11.55], [1.202, 3.266, 10.81], [10.291, 7.312, 8.048], [7.688, 7.738, 7.523], [4.943, 3.433, 7.636], [7.951, 3.233, 9.882], [8.811, 6.591, 7.856], [9.366, 3.856, 6.582], [3.839, 0.305, 6.281], [3.784, 8.535, 10.904], [5.399, 0.698, 6.678], [2.317, 2.214, 11.364], [7.142, 7.253, 15.562], [8.167, 6.832, 12.98], [0.16, 2.751, 15.888], [0.647, 5.705, 14.835], [6.784, 6.103, 12.527], [5.242, 8.067, 8.735], [6.794, 5.148, 11.174], [8.379, 4.36, 16.231], [3.756, 8.474, 9.307], [8.5, 3.417, 5.193], [6.584, 8.789, 8.113], [6.321, 1.03, 14.132], [0.032, 7.183, 14.721], [1.533, 9.385, 7.132], [3.312, 3.668, 7.426], [7.314, 9.8, 9.162], [10.226, 0.85, 17.726], [0.505, 9.265, 9.525], [5.182, 1.82, 7.868], [8.692, 2.316, 10.955], [8.32, 9.976, 14.0], [3.406, 2.255, 12.605], [1.046, 8.33, 8.311], [9.007, 0.668, 10.539], [8.444, 9.155, 22.234], [4.946, 0.09, 23.761], [3.294, 6.268, 17.781], [1.531, 10.141, 18.424], [1.689, 8.95, 20.122], [5.048, 4.709, 18.309], [1.423, 1.13, 19.751], [4.909, 6.39, 19.762], [10.185, 2.244, 19.66], [10.191, 5.023, 21.953], [1.439, 3.904, 22.238], [3.194, -0.233, 21.95], [3.192, 5.014, 21.943], [8.3, 8.836, 19.992], [10.194, -0.228, 21.942], [4.869, 9.078, 19.925], [8.756, 8.067, 14.431], [6.694, 6.49, 23.335], [1.442, 0.089, 23.762], [4.956, 4.612, 16.312], [3.235, 2.209, 19.685], [1.439, 2.531, 23.712], [3.713, 0.375, 18.552], [3.504, 7.327, 15.703], [4.939, 2.532, 23.716], [8.43, 4.765, 18.409], [3.191, 2.488, 21.756], [4.904, 1.059, 20.363], [6.669, 2.046, 19.727], [8.441, 5.343, 23.768], [0.167, 0.203, 15.1], [1.516, 6.389, 19.724], [8.38, 6.294, 19.9], [1.427, 3.646, 20.114], [10.192, 7.746, 21.755], [6.693, 7.744, 21.752], [6.719, 7.407, 19.581], [10.193, 6.493, 23.34], [4.943, 5.341, 23.757], [2.759, 8.502, 17.733], [10.194, 2.496, 21.754], [8.466, 3.573, 20.118], [3.194, 6.488, 23.331], [3.193, 7.74, 21.747], [10.194, 1.239, 23.336], [6.695, -0.229, 21.944], [6.694, 1.237, 23.34], [1.34, 4.856, 18.359], [8.513, 1.075, 19.577], [8.444, 0.089, 23.762], [1.443, 9.154, 22.234], [3.193, 1.237, 23.34], [10.12, 7.454, 19.625], [3.126, 3.644, 18.192], [8.442, 7.784, 23.708], [3.213, 7.538, 19.686], [4.942, 7.782, 23.705], [8.445, 2.531, 23.71], [4.942, 3.899, 22.237], [6.694, 5.019, 21.946], [8.443, 3.906, 22.24], [8.553, 2.26, 14.55], [7.735, 0.583, 16.427], [10.089, 6.072, 18.127], [1.445, 7.783, 23.706], [4.944, 9.153, 22.234], [4.908, 3.558, 20.086], [8.332, 10.093, 18.136], [1.445, 5.342, 23.764], [10.221, 3.592, 18.226], [6.688, 2.492, 21.759], [1.415, 5.256, 16.203], [2.89, 9.525, 15.011], [3.15, 7.415, 17.043], [2.942, 1.366, 13.85], [3.404, 8.341, 14.727], [6.667, 3.373, 18.239], [7.519, 8.023, 16.63], [1.983, 1.036, 16.802], [3.494, 0.739, 15.678], [4.938, -0.005, 19.341], [6.742, 5.909, 18.031], [6.629, 5.278, 15.566], [10.296, 9.022, 18.421], [1.505, -0.078, 13.779], [3.346, 5.242, 15.562], [8.732, 8.629, 16.448], [6.868, 8.427, 17.765], [10.092, 4.588, 14.285], [6.254, 0.268, 18.703]]}, "run_times": ["melt and quench of 2 cells with the learned potential PET-MAD, 64 runs (162 atoms): 2,674 to 4,575 s each on 4 vCPUs (AMD EPYC, Intel Xeon).", "r²SCAN relaxation, 128 runs (162 atoms): 99 to 1,332 s each on 16 vCPUs (AMD EPYC, Intel Xeon).", "HSE06 single point, 4 runs (162 atoms): 365 to 832 s each on 16 vCPUs (AMD EPYC, Intel Xeon)."]}